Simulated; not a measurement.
{"formula": "Mn2CuGa4", "space_group": "I4/mmm", "property": "Bader charges", "method": {"name": "r²SCAN, with Bader's analysis of the density", "program": "our DFT code", "known_error": "In our tests on over 100 crystals, our DFT code's and VASP's mean charges of an element differed by 0.01 e in the median, and by about 0.3 e at most, in perchlorates, where our DFT code's match a calculation with all the electrons."}, "notes": ["A Bader charge is not an oxidation state: in a salt it's usually smaller, and in an alloy it also counts how the atoms share the space.", "Our own script averages the atoms' charges, and gives any maximum of the density on a bond between two like atoms of a non-metal or metalloid to those atoms.", "Electrons between the atoms, as in an electride, count as an atom's unless the density has a maximum there.", "The remaining notes are on the crystal's structure and ground state.", "r²SCAN can give a metal moments that are too large, or that the real one lacks, and can choose the wrong order."], "caution": "The crystal's structure or ground state is in some doubt; see the notes after the results.", "structure": {"cell": {"a": 6.068, "c": 5.704}, "sites": [["Mn", "4c", 0, 0.5, 0], ["Cu", "2a", 0, 0, 0], ["Ga", "8f", 0.25, 0.25, 0.25]], "relaxed_in": "r²SCAN", "starting_structure": "a calculated one from the Alexandria database"}, "values": {"mean_charges_e": {"Mn": 0.32, "Cu": -0.19, "Ga": -0.12}, "mean_basin_volumes_Å3": {"Mn": 12.4, "Cu": 13.7, "Ga": 16.6}}, "ground_state": {"method": "r²SCAN", "program": "our DFT code", "energy_above_hull_meV_per_atom": 79, "magnetic_order": "ferromagnetic", "kind_of_order_is_decided_in_this_method": false}, "notes_on_the_results": {"notes": ["The remaining notes are on the crystal's structure and ground state.", "The magnetic order is undecided, since the lowest states are too close to rank with confidence."]}, "run_times": {"this_property": ["Our DFT code, r²SCAN single point with Bader charges (7 atoms, 768 k-points, spin-polarised): 58 s on 4 vCPUs (AMD EPYC)."]}}